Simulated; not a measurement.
{"formula": "Ca3In2Ga3", "space_group": "Cmcm", "property": "plasma frequency and Fermi velocity", "method": {"name": "r²SCAN", "program": "The DFT code and BoltzTraP2 26.3.1", "known_error": "In our tests on 28 metals, its plasma frequencies missed the measured ones by 13% in the median and were mostly too high, most of all in the magnets Fe and FeSn, at 1.7 and 2.6 times the measured."}, "notes": ["BoltzTraP2 interpolated the bands from 258 irreducible k-points. The sums over the Fermi surface are at 300 K, without spin–orbit coupling. The plasma frequency is Drude's, unscreened. All electrons are taken to have one mean free path λ, which isn't calculated. Correlations that make electrons heavier are left out."], "structure": {"cell": {"a": 4.581, "b": 11.25, "c": 15.256}, "sites": [["Ca", "4c", 0, 0.1352, 0.25], ["Ca", "8f", 0, 0.417, 0.1125], ["In", "8f", 0, 0.2891, 0.5967], ["Ga", "4c", 0, 0.847, 0.25], ["Ga", "8f", 0, 0.1033, 0.0352]], "relaxed_in": "r²SCAN", "starting_structure": "a calculated one from the Alexandria database"}, "values": {"plasma_frequency_eV": 2.8, "rms_fermi_velocity_1e5_m_per_s": 5.47, "resistivity_times_mean_free_path_1e-16_ohm_m2": 35.4, "lowest_plasma_frequency_eV": 2.26, "highest_plasma_frequency_eV": 3.55, "resistivity_times_mean_free_path_along_best_axis_1e-16_ohm_m2": 22.2, "resistivity_times_mean_free_path_along_worst_axis_1e-16_ohm_m2": 53.0}, "ground_state": {"method": "r²SCAN", "program": "dft", "energy_above_hull_meV_per_atom": 42, "magnetic_order": "none"}, "notes_on_the_results": {"notes": ["The plasma frequency is 3.55 eV along a, 2.40 along c and 2.26 along b, with a root mean square of 2.80. On their own k-mesh, these sums have 0.25 states per eV and atom at the Fermi level.", "The resistivity times λ is 22.2 × 10⁻¹⁶ Ω m² along a, 48.0 along c and 53.0 along b, with a harmonic mean of 35.4."]}, "run_times": {"this_property": ["r²SCAN single point with band energies, 5 runs (16 atoms, 120 k-points): from 16 s (bands at 96 k-points) to 64 s (bands at 320 k-points) on 16 vCPUs (AMD EPYC), summing to 3.2 min.", "BoltzTraP2, band interpolation and Boltzmann transport, 3 runs (16 atoms, 10 bands): from 3 s (50 irreducible k-points) to 3 s (258 irreducible k-points) on 4 vCPUs (AMD EPYC), summing to 9 s.", "Together these used 52 vCPU-minutes."]}}